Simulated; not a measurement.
{"formula": "W2Ni5Pt5", "space_group": "C2/m", "property": "plasma frequency and Fermi velocity", "method": {"name": "r²SCAN", "program": "The DFT code and BoltzTraP2 26.3.1", "known_error": "In our tests on 28 metals, its plasma frequencies missed the measured ones by 13% in the median and were mostly too high, most of all in the magnets Fe and FeSn, at 1.7 and 2.6 times the measured."}, "notes": ["BoltzTraP2 interpolated the bands from 1009 irreducible k-points. The sums over the Fermi surface are at 300 K, without spin–orbit coupling. The plasma frequency is Drude's, unscreened. All electrons are taken to have one mean free path λ, which isn't calculated. Correlations that make electrons heavier are left out."], "structure": {"cell": {"a": 11.211, "b": 3.73, "c": 8.518, "beta": 115.45}, "sites": [["W", "4i", 0.0861, 0, 0.7511], ["Ni", "2a", 0, 0, 0], ["Ni", "4i", 0.1657, 0, 0.505], ["Ni", "4i", 0.2624, 0, 0.262], ["Pt", "2d", 0, 0.5, 0.5], ["Pt", "4i", 0.3362, 0, 0.001], ["Pt", "4i", 0.4111, 0, 0.7437]], "relaxed_in": "r²SCAN", "starting_structure": "a calculated one from the Alexandria database"}, "values": {"plasma_frequency_eV": 2.72, "rms_fermi_velocity_1e5_m_per_s": 2.21, "resistivity_times_mean_free_path_1e-16_ohm_m2": 17.1, "lowest_plasma_frequency_eV": 2.34, "highest_plasma_frequency_eV": 2.91, "resistivity_times_mean_free_path_along_best_axis_1e-16_ohm_m2": 15.4, "resistivity_times_mean_free_path_along_worst_axis_1e-16_ohm_m2": 21.8}, "ground_state": {"method": "r²SCAN", "program": "dft", "energy_above_hull_meV_per_atom": 59, "magnetic_order": "none"}, "notes_on_the_results": {"notes": ["The plasma frequency is 2.91 eV along b, 2.86 at 12° from a and 2.34 at 12° from the normal to the ab plane, with a root mean square of 2.72. On their own k-mesh, these sums have 0.77 states per eV and atom at the Fermi level.", "The resistivity times λ is 21.8 × 10⁻¹⁶ Ω m² at 10° from the normal to the ab plane and 15.4 across that direction, with a harmonic mean of 17.1."]}, "run_times": {"this_property": ["r²SCAN single point with band energies, 6 runs (12 atoms, 288 k-points): from 15 s (bands at 144 k-points) to 25 s (bands at 320 k-points) on 16 vCPUs (AMD EPYC), summing to 2.2 min.", "BoltzTraP2, band interpolation and Boltzmann transport, 3 runs (12 atoms, 9 bands): from 5 s (144 irreducible k-points) to 8 s (1,009 irreducible k-points) on 4 vCPUs (AMD EPYC), summing to 18 s.", "Together these used 37 vCPU-minutes."]}}